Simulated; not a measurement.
{"formula": "Y7Cu3", "space_group": "P6_3mc", "property": "electric field gradients and quadrupole couplings", "method": {"name": "r²SCAN", "program": "dft", "known_error": "In our tests on 74 crystals, none a known magnet or with a U, 83 quadrupole couplings lay typically 10% from the measured ones, but small ones can be far off, and in four salts with nearly degenerate d orbitals Fe's Mössbauer splittings were mostly 1.6 to 3 times too large."}, "notes": ["The gradients are for atoms at rest. Vzz is the tensor's principal value of largest size. A coupling is the size of eQVzz/h, for the isotope's tabulated quadrupole moment Q (Stone, IAEA, INDC(NDS)-0833, 2021). A site's number counts its element's sites in the structure's order.", "The gradients are those of the magnetic state, whose order, uneven filling of the orbitals or slight distortion can give a site a gradient or an asymmetry that the structure's symmetry forbids. Where it makes a site's atoms differ, the largest is given. An NQR line leaves out the hyperfine field of that order, which would split it.", "The remaining notes are on the crystal's structure and ground state.", "r²SCAN can give a metal moments that are too large, or that the real one lacks, and can choose the wrong order."], "caution": "Some of these results are doubtful; see the notes after them.", "structure": {"cell": {"a": 9.863, "c": 6.315}, "sites": [["Y", "2b", "1/3", "2/3", 0], ["Y", "6c", 0.1271, 0.8729, 0.1787], ["Y", "6c", 0.46, 0.54, 0.5002], ["Cu", "6c", 0.1901, 0.8099, 0.76]], "relaxed_in": "r²SCAN", "starting_structure": "a calculated one from the Alexandria database"}, "values": {"sites": {"Y1": {"Vzz_1e21_V_per_m2": -1.71, "asymmetry": 0.0}, "Y2": {"Vzz_1e21_V_per_m2": 4.84, "asymmetry": 0.92}, "Y3": {"Vzz_1e21_V_per_m2": 4.34, "asymmetry": 0.65}, "Cu": {"Vzz_1e21_V_per_m2": 7.37, "asymmetry": 0.29, "Vzz_axis": "at 47° to its shortest bond (to Y)", "isotope": "63Cu", "quadrupole_coupling_size_MHz": 39.2, "highest_NQR_line_MHz": 19.9}}}, "ground_state": {"method": "r²SCAN", "program": "dft", "energy_above_hull_meV_per_atom": 31, "magnetic_order": "ferromagnetic"}, "notes_on_the_results": {"notes": ["By Löwdin's projections, Cu's d orbitals hold 9.68 electrons, and dxy + dx²−y² − (dxz + dyz)/2 − dz² is +0.01, with z along the axis of Vzz. These counts move charge from anions to cations, so they compare only between sites with like neighbours, and to about 0.03 electron. A positive imbalance makes Vzz more positive, but uneven p orbitals, which aren't counted, often outweigh it.", "At Y1, Y2 and Y3, a coarser mesh of k-points may change the gradient by up to a quarter, or by 0.04 × 10²¹ V/m² where it is small.", "Where the asymmetry is near 1, Vzz's sign and axis say little."]}, "run_times": {"this_property": ["r²SCAN single point with electric field gradients, 2 runs (20 atoms, spin-polarised): 93 s (200 k-points) and 3.2 min (490 k-points) on 16 vCPUs (AMD EPYC).", "r²SCAN single point (20 atoms, 200 k-points, spin-polarised): 2.3 min on 16 vCPUs (AMD EPYC).", "Together these used 1.9 vCPU-hours."]}}